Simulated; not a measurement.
{"formula": "LaZnAsSe", "space_group": "R-3m", "property": "effective masses", "method": {"name": "r²SCAN+rVV10 without spin–orbit coupling or phonons, as the bare bands' conductivity masses, averaged over each edge's carriers at 300 K", "program": "The DFT code and BoltzTraP2 26.3.1"}, "notes": ["A carrier's mass is the harmonic mean over directions.", "The distance to the next band is the least at one k-point, among the states within 0.1 eV of the edge.", "Values are capped at 50 mₑ. A heavier mass is only rough, and the interpolation's noise can make it far too light.", "Coordinates of k are in the reciprocal axes of the conventional cell."], "caution": "Some of these results are doubtful; see the notes after them.", "values": {"electron_mass_mₑ": 0.16, "electron_masses_by_direction_mₑ": {"in the ab plane": 0.11, "along c": "over 50"}, "electron_density_of_states_mass_mₑ": 0.46, "effective_density_of_conduction_states_at_300_K_per_cm3": 7.9e+18, "conduction_bottom_at": "zone-boundary point k = (0, 0, 1.5)", "distance_to_the_next_conduction_band_eV": 1.27, "hole_mass_mₑ": 0.85, "hole_masses_by_direction_mₑ": {"in the ab plane": 1.5, "along c": 0.47}, "hole_density_of_states_mass_mₑ": 1.4, "effective_density_of_valence_states_at_300_K_per_cm3": 4.2e+19, "valence_top_at": "Γ", "distance_to_the_next_valence_band_eV": 0.0}, "structure": {"cell": {"a": 4.312, "c": 39.488}, "sites": [["La", "6c", 0, 0, 0.093], ["Zn", "6c", 0, 0, 0.3096], ["As", "6c", 0, 0, 0.3745], ["Se", "6c", 0, 0, 0.2048]], "relaxed_in": "r²SCAN+rVV10", "starting_structure": "a calculated one from the Alexandria database"}, "ground_state": {"method": "r²SCAN+rVV10", "program": "dft", "energy_above_hull_meV_per_atom": 128, "magnetic_order": "none"}, "notes_on_the_results": {"notes": ["The conduction band comes within 0.02 eV of its bottom at Γ too.", "Electrons, whose edge lies at the zone-boundary point k = (0, 0, 1.5): 0.11 mₑ in the ab plane and 930 along c, with a harmonic mean of 0.16. Their band comes within 0.02 eV of that edge at Γ, where the gap counts as direct. Their density-of-states mass, with all bands and valleys, is 0.46 mₑ. At the edge's own wavevector, the next band lies 1.35 eV higher. Among the states within 0.1 eV of the edge, that vertical distance falls to about 1.27 eV.", "The gap of these bands, 0.48 eV, is well under HSE06's with spin–orbit coupling, 0.82, so a light band's mass is probably too light.", "The remaining notes are on the crystal's structure and ground state.", "In r²SCAN+rVV10, a gap as narrow as this crystal's is often half the real one, or less."], "on_the_method": {"known_error": "These bands' gap is far from HSE06's, which our tests don't cover, and a light band's mass can then be off by a factor of two or more."}}, "run_times": {"this_property": ["r²SCAN+rVV10 single point with band energies, 2 runs (8 atoms, 98 k-points): 9 s (bands at 1 k-point) and 12 s (bands at 42 k-points) on 4 vCPUs (AMD EPYC).", "r²SCAN+rVV10 single point with band energies, 5 runs (8 atoms, 98 k-points): from 7 s (bands at 93 k-points) to 15 s (bands at 320 k-points) on 16 vCPUs (AMD EPYC), summing to 52 s.", "BoltzTraP2, band interpolation and Boltzmann transport (8 atoms, 4 bands, 369 irreducible k-points): 17 s on 4 vCPUs (AMD EPYC).", "Together these used 16 vCPU-minutes."]}}